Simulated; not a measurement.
{"material": "amorphous LaAlO₃", "defect": "Bi in place of La", "method": "These results are calculated by density functional theory, in the hybrid HSE06 unless a key names another functional. The film is modelled by 6 periodic cells, with no surface, which were chosen from 8 for a low energy and a wide gap. First the learned potential PET-MAD-S 1.6 quenched them from the melt at about 60 K/ps, with springs to keep hot anions from pairing. r²SCAN then aged each by keeping whichever of over 100 local disturbances lowered it, and r²SCAN+rVV10 relaxed it to zero stress. Plain r²SCAN then relaxed its atoms once more. Each site is a random La atom of a cell. The film only relaxes about the defect, and isn't melted or annealed with it, so an impurity that was there during growth may be bonded otherwise. Our plane-wave PAW DFT code relaxed each charge at fixed volume and spin, first in r²SCAN (500 eV) from distorted starts and from the neighbouring charges' structures, and then in HSE06 (450 eV) from the best of those, and at some sites also from the bond that two holes make in the cell with nothing added, at the k-point (¼, ¼, ¼), with Γ too for the band edges. Spin–orbit coupling and zero-point motion are left out. Charged cells have Kumagai and Oba's correction, and vertical levels that of Gake et al., both in our own code, with the film's dielectric constants from perturbation theory in r²SCAN, at Γ in one to three of its cells. A carrier that is trapped away from the defect gets a point charge of its own, even in a neutral cell. Where such a neutral has one pair and no spin, the defect's point charge is shifted by the dipole of the ions' moves. With a distant carrier the correction is rough, and can be off by more than the error stated below.", "known_error": "In our tests, mostly on vacancies, H and main-group guests in oxides and nitrides, a site's thermodynamic level in HSE06 moved by 0.05 eV in VASP at the same structures (root mean square), by 0.2 in a cell four times as large, and by 0.2 with 60% more starts, which moved a mean of six sites by 0.1. Most hardly moved, and a few by 1 eV or more. Those starts moved HSE06's vertical levels by 0.4 eV, and formation energies in both HSE06 and r²SCAN by 0.2, apart from two sites in Si₃N₄. Where we compared them, HSE06's gaps of such cells lay from about 1.5 eV under measured ones (SiO₂ and AlN) to about 1 over (Nb₂O₅), so whether a level near an edge is in a real film's gap isn't settled.", "check_against_measurements": "In HSE06, eleven vertical levels in amorphous oxides were 0.9 eV from measured absorption, photoemission and detrapping energies (root mean square), which misses our bar of 0.6, though an absorption also has the attraction that these leave out. The error in a change was 1.2 eV, against 2.1 for predicting none. HSE06's thermodynamic levels in two silicate glasses failed against redox potentials in melts: under 80% of pairs were in order, and changes were worse than predicting none. A melt compensates each charge and these cells don't, and the errors follow the defect's charge, by about 1 eV for each unit.", "definitions": "A level is the Fermi level at which two relaxed charges are equal in energy, whatever barrier lies between them. A vertical level keeps the atoms of its first charge, and has no attraction between electron and hole. Each method's edges are its own highest filled and lowest empty levels of the same cell with nothing added. They can be tail states, and they and the film's own traps can lie on the miscoordinated atoms that a fast quench leaves. U is the level at which a charge gains an electron less that at which it loses one. It is given only at sites where every carrier is on or beside the defect, and the spin on the Bi changes in both steps with no bond between anions made or broken, so its mean needn't be the difference of the mean levels. A carrier counts as spread if under about half of it lies in a sphere of 15 atoms' volume. So small a cell can't hold a shallow, hydrogen-like state. A state with no unpaired electron is spin-restricted. Each method has its own state of each charge, which is the lowest that it found before any correction, except that one with a spread carrier has to be 0.7 eV lower to count, and one with a carrier trapped elsewhere 0.5 eV. Charges that weren't tried can be lower, as the film itself can trap further carriers. A bond is any contact within 0.45 Å of the covalent radii's sum that no third atom bridges at over 80°. But two cations, or two anions, that have two N or O neighbours in common count as bonded only if they share a filled orbital near the gap. Formation energies have the Fermi level at the method's own valence edge, and exchange atoms with rhombohedral Bi and double hcp La. They leave out what the glass itself gained, where undoing the defect shows a gain. If the Bi held all the change, its formal valence would be the charge plus 3. An atom's spin or share is that in its Voronoi cell. Where a state lists contacts between the film's cations, two that have an N or O neighbour in common appear only if they share a filled orbital near the gap. A real bond can be missing from that list.", "charges_tried": ["+2", "+1", "0", "−1"], "site": "2 of 6", "place_angstrom": [8.18, 4.66, 1.39], "bonds_of_the_La_that_was_there_in_r2scan": "O at 2.31, O at 2.32, O at 2.37, O at 2.47, O at 2.53, O at 2.78 Å", "the_host_cells_atoms_by_number_of_bonds_in_r2scan": {"Al": {"4": 21}, "La": {"6": 4, "7": 9, "8": 5, "9": 3}, "O": {"3": 17, "4": 43, "5": 3}}, "structure_before_relaxing_made_from_the_r2scan_host": {"lattice_angstrom": [[11.411, -0.065, 0.473], [-0.072, 11.292, -0.058], [0.481, -0.054, 11.593]], "positions_angstrom": {"Al1": [11.92, 5.52, 1.99], "Al2": [7.65, 8.76, 8.84], "Al3": [3.62, 9.73, 10.02], "Al4": [2.26, 4.85, 5.57], "Al5": [9.8, 1.09, 1.59], "Al6": [4.79, 3.87, 7.69], "Al7": [2.15, 7.43, 3.64], "Al8": [1.24, 0.4, 2.74], "Al9": [10.94, 6.61, 10.83], "Al10": [7.54, 11.59, 9.66], "Al11": [1.24, 2.41, 1.08], "Al12": [5.51, 10.56, 7.52], "Al13": [8.91, 5.59, 6.35], "Al14": [5.72, 2.47, 2.83], "Al15": [5.04, 7.95, 3.65], "Al16": [11.21, 4.38, 7.81], "Al17": [11.03, 9.11, 3.89], "Al18": [5.98, 10.92, 4.45], "Al19": [9.51, 6.64, 3.52], "Al20": [9.07, 0.08, 4.43], "Al21": [2.03, 7.95, 8.75], "La22": [8.03, 2.12, 7.08], "La23": [11.22, 7.58, 7.05], "La24": [10.89, 3.4, 4.6], "La25": [10.33, 2.48, 10.2], "La26": [11.61, 0.79, 6.89], "La27": [2.59, 9.81, 5.88], "La28": [4.68, 11.22, 0.88], "La29": [6.4, 4.93, 4.74], "La30": [2.49, 4.85, 9.91], "La31": [4.94, 7.1, 7.62], "La32": [2.52, 1.21, 9.29], "La33": [8.25, 9.52, 1.08], "La34": [7.91, 5.55, 9.33], "La35": [7.71, 8.44, 5.52], "La36": [4.89, 7.22, 0.02], "La37": [5.85, 3.12, 10.69], "La38": [0.9, 8.65, 0.45], "La39": [3.65, 1.87, 5.25], "La40": [10.57, 10.08, 9.61], "La41": [3.56, 4.71, 2.23], "O42": [9.11, 0.75, 8.87], "O43": [8.82, 0.12, 2.7], "O44": [9.65, 6.81, 5.29], "O45": [10.56, 2.89, 7.22], "O46": [4.68, 3.48, 3.88], "O47": [9.83, 9.89, 4.88], "O48": [9.22, 5.48, -0.69], "O49": [0.68, 5.33, 6.11], "O50": [7.92, 3.22, 9.22], "O51": [4.08, 0.08, 10.56], "O52": [10.43, 5.29, 2.9], "O53": [11.34, 1.49, 2.53], "O54": [7.36, 6.26, 6.75], "O55": [5.52, 7.23, 5.2], "O56": [8.68, 4.12, 5.49], "O57": [3.75, 9.01, 11.64], "O58": [9.81, 11.26, 0.18], "O59": [1.78, 3.25, 4.93], "O60": [10.53, 8.25, 11.41], "O61": [6.6, 7.56, 9.55], "O62": [9.93, 1.41, 5.13], "O63": [9.84, 5.5, 7.81], "O64": [6.07, 9.25, 0.84], "O65": [1.69, 0.32, 4.42], "O66": [11.75, 6.11, 0.35], "O67": [5.41, 0.83, 3.42], "O68": [0.8, 8.3, 4.4], "O69": [10.1, 8.11, 2.78], "O70": [1.58, 6.9, 2.04], "O71": [3.97, 3.02, 9.0], "O72": [4.21, 9.69, 8.34], "O73": [3.37, 7.13, 9.54], "O74": [4.88, 10.88, 5.86], "O75": [2.4, 1.2, 1.7], "O76": [0.5, 7.11, 8.93], "O77": [2.4, 7.83, 7.04], "O78": [4.92, 2.62, 1.3], "O79": [9.18, 8.35, 8.1], "O80": [8.06, 9.93, 10.06], "O81": [2.54, 0.83, 6.97], "O82": [7.84, 6.34, 3.25], "O83": [6.92, 0.94, 11.19], "O84": [3.41, 8.65, 3.8], "O85": [6.45, 0.52, 8.38], "O86": [5.79, 3.03, 6.52], "O87": [11.96, 4.01, 9.31], "O88": [1.6, 2.62, 10.98], "O89": [6.64, 9.19, 7.42], "O90": [9.86, 2.6, 12.53], "O91": [7.56, -0.02, 5.32], "O92": [5.54, 5.1, 8.67], "O93": [6.94, 5.09, 11.51], "O94": [2.67, 5.9, 4.26], "O95": [6.22, 9.33, 3.75], "O96": [4.9, 6.7, 2.41], "O97": [0.39, 9.89, 7.0], "O98": [1.85, 9.47, 9.71], "O99": [3.58, 5.05, -0.03], "O100": [11.72, 0.84, 9.28], "O101": [1.25, 4.02, 1.84], "O102": [11.96, 10.05, 2.72], "O103": [3.56, 4.73, 6.75], "O104": [7.18, 3.36, 3.02], "Bi105": [8.18, 4.66, 1.39]}}, "gap_in_hse06_ev": 5.29, "gap_in_r2scan_ev": 4.23, "levels": [{"charges": "+2/+1", "above_valence_edge_in_hse06_ev": 1.79, "below_conduction_edge_in_hse06_ev": 3.5, "above_valence_edge_in_r2scan_ev": 0.38, "notes_on_hse06": ["Here a carrier lies mainly on the film's atoms beyond the defect's first neighbours at charge +2, in a trap that the film has anyway or that the defect made."]}, {"charges": "+1/0", "above_valence_edge_in_hse06_ev": 0.95, "below_conduction_edge_in_hse06_ev": 4.34, "above_valence_edge_in_r2scan_ev": 0.31}, {"charges": "0/−1", "above_valence_edge_in_hse06_ev": 3.93, "below_conduction_edge_in_hse06_ev": 1.36, "above_valence_edge_in_r2scan_ev": 3.09}, {"charges": "+2/0", "above_valence_edge_in_hse06_ev": 1.37, "below_conduction_edge_in_hse06_ev": 3.92, "above_valence_edge_in_r2scan_ev": 0.34, "notes_on_hse06": ["Here a carrier lies mainly on the film's atoms beyond the defect's first neighbours at charge +2, in a trap that the film has anyway or that the defect made."]}], "vertical_levels": [{"from_charge": "+1", "to_charge": "+2", "above_valence_edge_in_hse06_ev": -0.11, "below_conduction_edge_in_hse06_ev": 5.41, "notes_on_hse06": ["Here it lies within the valence band."]}, {"from_charge": "+1", "to_charge": "0", "above_valence_edge_in_hse06_ev": 2.34, "below_conduction_edge_in_hse06_ev": 2.96}, {"from_charge": "0", "to_charge": "+1", "above_valence_edge_in_hse06_ev": -0.25, "below_conduction_edge_in_hse06_ev": 5.54, "notes_on_hse06": ["Here it lies within the valence band."]}, {"from_charge": "−1", "to_charge": "0", "above_valence_edge_in_hse06_ev": 1.47, "below_conduction_edge_in_hse06_ev": 3.82}], "u_by_charge_in_hse06_ev": {"0": 2.98}, "states_in_hse06": [{"charge": "+2", "unpaired_electrons": 0, "carriers": "some trapped elsewhere in the film", "lowest_of_the_charges_tried_at_fermi_levels": "below 1.37 eV", "formation_energy_in_r2scan_ev": 5.32, "correction_included_in_hse06_ev": 0.37, "bonds_of_the_added_Bi": "O at 2.12, O at 2.12, O at 2.21 Å", "new_bonds_between_anions": ["O42–O50 at 1.46 Å"], "trapped_pairs": [{"what": "two holes, in a new bond", "mainly_on": [{"atom": "O42", "from_the_added_atom_angstrom": 4.8, "bonds": "O at 1.46, Al at 1.85, La at 2.48, La at 2.54 Å"}, {"atom": "O50", "from_the_added_atom_angstrom": 4.2, "bonds": "O at 1.46, La at 2.54, La at 2.69, La at 2.79 Å"}]}], "other_minima": [{"uncorrected_energy_over_this_in_hse06_ev": 0.61, "unpaired_electrons": 0, "carriers": "on or beside the defect"}, {"uncorrected_energy_over_this_in_hse06_ev": 0.92, "unpaired_electrons": 2}, {"uncorrected_energy_over_this_in_hse06_ev": 1.82, "unpaired_electrons": 0}], "unpaired_electrons_tried_in_either_method": [0, 2], "starts": {"HSE06": 4, "r²SCAN": 19}, "largest_force_ev_per_angstrom": 0.027, "relaxed_positions_of_atoms_that_moved_over_0.15_angstrom": {"Al4": [2.39, 4.97, 5.61], "Al10": [7.31, 11.76, 9.61], "La22": [7.91, 2.14, 6.73], "La25": [10.55, 2.69, 10.35], "La28": [4.54, 11.31, 0.83], "La32": [2.4, 1.37, 9.18], "La33": [8.27, 9.47, 1.23], "La34": [8.02, 5.67, 9.33], "La35": [7.68, 8.35, 5.39], "La36": [4.9, 7.41, 0.03], "La37": [5.72, 3.24, 10.76], "La40": [10.68, 9.97, 9.74], "O42": [8.65, 1.7, 9.12], "O45": [10.7, 2.9, 6.99], "O48": [9.4, 5.28, -0.84], "O49": [0.8, 5.41, 6.17], "O50": [7.96, 2.99, 9.11], "O51": [3.85, 0.21, 10.49], "O52": [10.53, 5.26, 3.09], "O59": [1.92, 3.38, 4.93], "O63": [9.85, 5.34, 7.78], "O64": [6.14, 9.36, 0.72], "O76": [0.62, 6.99, 9.0], "O78": [4.72, 2.64, 1.3], "O79": [9.27, 8.13, 8.43], "O80": [8.2, 10.27, 9.69], "O82": [7.81, 6.51, 3.53], "O83": [6.62, 1.02, 11.09], "O85": [6.44, 0.56, 8.2], "O87": [12.18, 3.87, 9.16], "O88": [1.39, 2.62, 11.0], "O90": [9.69, 2.58, 12.56], "O92": [5.77, 5.02, 8.71], "O93": [7.19, 4.88, 11.54], "O100": [11.48, 0.83, 9.24], "O103": [3.73, 4.94, 6.78], "O104": [7.08, 3.49, 2.81]}}, {"charge": "+1", "unpaired_electrons": 1, "carriers": "on or beside the defect", "formation_energy_in_r2scan_ev": 5.7, "correction_included_in_hse06_ev": 0.07, "bonds_of_the_added_Bi": "O at 2.08, O at 2.14, O at 2.20, O at 2.24, O at 2.39 Å", "atoms_with_most_spin": [{"atom": "O82", "spin": 0.22, "from_the_added_atom_angstrom": 2.2, "bonds": "Al at 1.75, Bi at 2.24, La at 2.64 Å"}, {"atom": "Bi105", "spin": 0.2}, {"atom": "O90", "spin": 0.16, "from_the_added_atom_angstrom": 2.2, "bonds": "Al at 1.78, Bi at 2.20, La at 2.44 Å"}, {"atom": "O93", "spin": 0.15, "from_the_added_atom_angstrom": 2.1, "bonds": "Bi at 2.08, La at 2.41, La at 2.60, La at 2.91 Å"}], "other_minima": [{"uncorrected_energy_over_this_in_hse06_ev": 1.77, "unpaired_electrons": 1, "carriers": "some trapped elsewhere in the film"}], "unpaired_electrons_tried_in_either_method": [1], "starts": {"HSE06": 2, "r²SCAN": 14}, "largest_force_ev_per_angstrom": 0.03, "relaxed_positions_of_atoms_that_moved_over_0.15_angstrom": {"O48": [9.12, 5.64, -0.55], "O52": [10.62, 5.27, 3.08], "O58": [9.72, 11.46, 0.12], "O82": [7.93, 6.12, 3.0], "O93": [7.03, 4.87, 11.69], "O101": [1.38, 4.05, 1.74], "O104": [7.16, 3.4, 2.84]}}, {"charge": "0", "unpaired_electrons": 0, "carriers": "on or beside the defect", "lowest_of_the_charges_tried_at_fermi_levels": "above 1.37 eV and below 3.93 eV", "formation_energy_in_r2scan_ev": 6.01, "bonds_of_the_added_Bi": "O at 2.11, O at 2.18, O at 2.18, O at 2.47 Å", "unpaired_electrons_tried_in_either_method": [0, 2], "starts": {"HSE06": 1, "r²SCAN": 22}, "largest_force_ev_per_angstrom": 0.022, "relaxed_positions_of_atoms_that_moved_over_0.15_angstrom": {"O52": [10.53, 5.26, 3.09], "O82": [7.81, 6.53, 3.58], "O90": [9.71, 2.66, 12.47], "O93": [7.1, 4.82, 11.6], "O104": [7.15, 3.46, 2.84]}}, {"charge": "−1", "unpaired_electrons": 1, "carriers": "on or beside the defect", "lowest_of_the_charges_tried_at_fermi_levels": "above 3.93 eV", "formation_energy_in_r2scan_ev": 9.1, "correction_included_in_hse06_ev": 0.07, "bonds_of_the_added_Bi": "O at 2.10, O at 2.25, O at 2.42 Å", "atoms_with_most_spin": [{"atom": "Bi105", "spin": 0.61}], "unpaired_electrons_tried_in_either_method": [1], "starts": {"HSE06": 1, "r²SCAN": 27}, "largest_force_ev_per_angstrom": 0.007, "relaxed_positions_of_atoms_that_moved_over_0.15_angstrom": {"Al3": [3.63, 9.52, 10.02], "Al4": [2.14, 4.72, 5.53], "Al5": [10.21, 0.62, 1.77], "Al11": [0.98, 2.48, 0.77], "La24": [10.8, 3.27, 4.44], "La25": [10.4, 2.62, 10.16], "La26": [11.69, 0.9, 6.99], "La30": [2.63, 4.87, 9.82], "La31": [4.97, 7.26, 7.6], "La32": [2.66, 1.12, 9.33], "La33": [8.29, 9.27, 1.19], "La38": [0.71, 8.73, 0.44], "La41": [3.43, 4.65, 2.17], "O42": [9.17, 0.82, 9.12], "O45": [10.47, 2.88, 7.54], "O48": [9.24, 5.29, -0.93], "O50": [7.75, 3.27, 9.2], "O51": [4.2, -0.11, 10.51], "O53": [11.11, 1.1, 3.28], "O58": [10.29, 10.6, 0.54], "O59": [1.58, 3.12, 4.93], "O60": [10.33, 8.04, 11.36], "O62": [9.73, 1.41, 5.45], "O65": [2.03, 0.3, 4.4], "O71": [4.15, 2.92, 8.95], "O73": [3.46, 7.47, 9.59], "O75": [1.97, 1.16, 1.45], "O78": [4.74, 2.58, 1.28], "O82": [7.75, 6.73, 3.57], "O86": [5.9, 3.12, 6.47], "O88": [2.08, 2.86, 10.82], "O90": [11.12, 2.04, 12.49], "O92": [5.34, 5.22, 8.58], "O94": [2.58, 5.77, 4.22], "O101": [1.08, 3.96, 1.79], "O102": [12.12, 9.94, 2.85], "O103": [3.44, 4.37, 6.64], "O104": [7.09, 3.52, 2.77], "Bi105": [8.1, 4.64, 1.1]}}]}